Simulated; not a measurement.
{"formula": "CuNi4S8", "space_group": "F-43m", "property": "plasma frequency and Fermi velocity", "method": {"name": "r²SCAN", "program": "The DFT code and BoltzTraP2 26.3.1", "known_error": "In our tests on 28 metals, its plasma frequencies missed the measured ones by 13% in the median and were mostly too high, most of all in the magnets Fe and FeSn, at 1.7 and 2.6 times the measured."}, "notes": ["BoltzTraP2 interpolated the bands from 45 irreducible k-points. The sums over the Fermi surface are at 300 K, without spin–orbit coupling. The plasma frequency is Drude's, unscreened. All electrons are taken to have one mean free path λ, which isn't calculated. Correlations that make electrons heavier are left out.", "These are the figures of the magnetic order that is given, and can change much with that order."], "caution": "The crystal's structure or ground state is in some doubt; see the notes after the results.", "values": {"plasma_frequency_eV": 2.46, "rms_fermi_velocity_1e5_m_per_s": 3.05, "resistivity_times_mean_free_path_1e-16_ohm_m2": 25.4, "spin_polarisation_of_current_percent": 47}, "structure": {"cell": {"a": 9.47}, "sites": [["Cu", "4a", 0, 0, 0], ["Ni", "16e", 0.3774, 0.3774, 0.3774], ["S", "16e", 0.1364, 0.1364, 0.1364], ["S", "16e", 0.6138, 0.6138, 0.6138]], "relaxed_in": "r²SCAN", "starting_structure": "a calculated one from the Alexandria database"}, "ground_state": {"method": "r²SCAN", "program": "dft", "energy_above_hull_meV_per_atom": 52, "magnetic_order": "ferromagnetic", "kind_of_order_is_decided_in_this_method": false}, "notes_on_the_results": {"notes": ["The mean plasma frequency is 2.11 eV for the majority spin and 1.27 eV for the minority spin, which add in squares. In these sums the two spins have 0.25 and 0.16 states per eV and atom, with root-mean-square velocities of 3.35 and 2.51 × 10⁵ m/s. With one relaxation time, the current's spin polarisation is 47%, in favour of the majority spin.", "The remaining notes are on the crystal's structure and ground state.", "The magnetic order is undecided, since the lowest states are too close to rank with confidence. DFT often gives a metal weak moments that the real one lacks, so this one's may not be real."]}, "run_times": {"this_property": ["r²SCAN single point with band energies, 3 runs (13 atoms, 432 k-points, spin-polarised): from 12 s (bands at 20 k-points) to 51 s (bands at 320 k-points) on 16 vCPUs (AMD EPYC), summing to 79 s.", "BoltzTraP2, band interpolation and Boltzmann transport, 2 runs (13 atoms, 14 bands): 4 s (45 irreducible k-points) and 5 s (20 irreducible k-points) on 4 vCPUs (AMD EPYC).", "Together these used 22 vCPU-minutes."]}}